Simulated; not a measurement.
{"formula": "PdPtF6", "space_group": "R-3", "property": "shifts of the vibrations at Γ with pressure", "method": {"name": "harmonic modes at Γ, from force constants by displacements in r²SCAN, in cells with 2% less and more volume, with the shape and atoms relaxed, in the same magnetic order", "program": "The DFT code, with our own scripts for the modes and their slopes", "known_error": "We haven't tested a magnet's slopes against measurement, but in 14 insulators without moments, half of 62 measured slopes, all under 10 cm⁻¹ per GPa, were met within 0.4."}, "notes": ["A Grüneisen parameter is −d ln ν/d ln V, and a slope is that times the frequency over the bulk modulus, both at zero pressure and 0 K.", "In our tests, two codes' Grüneisen parameters differed by up to 0.15 for lines above 170 cm⁻¹, and mostly by up to 0.4 for those from 90 to 150, and none under 90 was compared. For a line near 90 cm⁻¹ that pressure softens fast, they were −5.9 and −4.4.", "Polar modes are taken at their transverse frequencies.", "The values leave out spin–orbit coupling.", "The remaining notes are on the crystal's structure and ground state.", "With spin–orbit coupling a gap in r²SCAN is usually too narrow, so it needn't be nearer the real one than the gap without.", "r²SCAN can choose the wrong magnetic order, or give one to a crystal that really has none."], "caution": "The crystal's structure or ground state is in some doubt; see the notes after the results.", "structure": {"cell": {"a": 5.04, "c": 14.29}, "sites": [["Pd", "3a", 0, 0, 0], ["Pt", "3b", 0, 0, 0.5], ["F", "18f", 0.0099, 0.319, 0.4206]], "relaxed_in": "r²SCAN", "starting_structure": "a measured one from the Crystallography Open Database"}, "values": {"highest_mode_slope_cm-1_per_GPa": 4.2, "highest_mode_gruneisen_parameter": 0.31, "least_gruneisen_parameter_of_modes_from_50_cm-1": 0.19, "modes": [{"frequency_cm-1": 136, "symmetry": "Eg", "allowed_in": "Raman", "gruneisen_parameter": 1.8, "slope_cm-1_per_GPa": 6.0, "kinetic_energy_and_motion": "F 100%"}, {"frequency_cm-1": 166, "symmetry": "Eu", "allowed_in": "infrared", "gruneisen_parameter": 0.2, "slope_cm-1_per_GPa": 0.9, "kinetic_energy_and_motion": "Pd 61%, Pt 20%, F 19%"}, {"frequency_cm-1": 168, "symmetry": "Au", "allowed_in": "infrared", "gruneisen_parameter": 0.6, "slope_cm-1_per_GPa": 2.3, "kinetic_energy_and_motion": "Pd 62%, F 26%"}, {"frequency_cm-1": 202, "symmetry": "Ag", "allowed_in": "Raman", "gruneisen_parameter": 0.88, "slope_cm-1_per_GPa": 4.3, "kinetic_energy_and_motion": "F 100%"}, {"frequency_cm-1": 216, "symmetry": "Eu", "allowed_in": "infrared", "gruneisen_parameter": 0.19, "slope_cm-1_per_GPa": 1.0, "kinetic_energy_and_motion": "F 87%"}, {"frequency_cm-1": 244, "symmetry": "Au", "allowed_in": "infrared", "gruneisen_parameter": 0.2, "slope_cm-1_per_GPa": 1.2, "kinetic_energy_and_motion": "F 73%, Pt 25%"}, {"frequency_cm-1": 254, "symmetry": "Ag", "allowed_in": "Raman", "gruneisen_parameter": 1.9, "slope_cm-1_per_GPa": 11.6, "kinetic_energy_and_motion": "F 100%"}, {"frequency_cm-1": 266, "symmetry": "Eg", "allowed_in": "Raman", "gruneisen_parameter": 0.87, "slope_cm-1_per_GPa": 5.6, "kinetic_energy_and_motion": "F 100%"}, {"frequency_cm-1": 345, "symmetry": "Au", "allowed_in": "infrared", "gruneisen_parameter": 1.09, "slope_cm-1_per_GPa": 9.1, "kinetic_energy_and_motion": "F 89%"}, {"frequency_cm-1": 355, "symmetry": "Eu", "allowed_in": "infrared", "gruneisen_parameter": 0.77, "slope_cm-1_per_GPa": 6.6, "kinetic_energy_and_motion": "F 83%"}, {"frequency_cm-1": 551, "symmetry": "Eu", "allowed_in": "infrared", "gruneisen_parameter": 0.4, "slope_cm-1_per_GPa": 5.4, "kinetic_energy_and_motion": "F 84%, Pt 16%; stretches Pt–F"}, {"frequency_cm-1": 555, "symmetry": "Au", "allowed_in": "infrared", "gruneisen_parameter": 0.44, "slope_cm-1_per_GPa": 5.9, "kinetic_energy_and_motion": "F 83%, Pt 17%; stretches Pt–F"}, {"frequency_cm-1": 565, "symmetry": "Eg", "allowed_in": "Raman", "gruneisen_parameter": 0.35, "slope_cm-1_per_GPa": 4.8, "kinetic_energy_and_motion": "F 100%; stretches Pt–F"}, {"frequency_cm-1": 568, "symmetry": "Ag", "allowed_in": "Raman", "gruneisen_parameter": 0.31, "slope_cm-1_per_GPa": 4.2, "kinetic_energy_and_motion": "F 100%; stretches Pt–F"}], "bulk_modulus_GPa": 41, "percent_change_of_axes_for_1_percent_of_volume": {"a": 0.47, "c": 0.07}}, "ground_state": {"method": "r²SCAN", "program": "dft", "energy_above_hull_meV_per_atom": 0, "magnetic_order": "ferromagnetic"}, "notes_on_the_results": {"notes": ["A separate calculation of its harmonic spectrum, by frozen waves, found no imaginary mode at its own wavevectors.", "The remaining notes are on the crystal's structure and ground state.", "Without a U, the gap in r²SCAN of a compound with moments on an open d shell can be several times too narrow."]}, "run_times": {"this_property": ["r²SCAN relaxation in a fixed cell, 7 runs (8 atoms, 432 k-points, spin-polarised): from 6 s (1 step) to 12 s (5 steps) on 16 vCPUs, summing to 62 s.", "r²SCAN finite-difference Γ-point phonons with their ground state, 3 runs (8 atoms, 162 k-points, spin-polarised): 30 to 46 s each on 16 vCPUs (AMD EPYC), summing to 1.8 min.", "Together these used 46 vCPU-minutes."]}}